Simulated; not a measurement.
{"film": "amorphous TeO₂", "guest": "Zn", "charge": "+2", "method": "Plane-wave PAW DFT in our DFT code, at Γ, in fixed periodic cells with one added atom of the guest. Many starts were proposed by a learned potential, and r²SCAN found every structure here, with a cutoff of 330 eV, coarse grids and a held total spin. Energies are single points at those structures, with a free spin and the program's search for lower electronic states, in r²SCAN, r²SCAN+rVV10 and PBEsol at 570 eV, and in HSE06 and DD-PBE0 at 510 eV. (The cutoffs are smooth, and the program's warnings quote their upper ends, 10% higher.) Another method may prefer another site, spin or path than r²SCAN's. DD-PBE0 is PBE0 with 1/ε∞ of exact exchange, here 0.22. A full shell with a wide gap was tested for a magnetic state only in r²SCAN. There is no spin–orbit coupling, and no thermal or zero-point term. A cell's highest filled and lowest empty Kohn–Sham levels are given where they lie at the guest, shifted for its images, which can put them outside the gap.", "cells": "The film is modelled by 6 periodic cells, with no surface, which were chosen from 8 for a low energy and a wide gap. First the learned potential PET-MAD-S 1.6 quenched them from the melt at a median rate of about 50 K/ps, with springs to keep hot anions from pairing. r²SCAN, in an earlier build of our DFT code, then aged each by keeping whichever of over 100 local disturbances lowered it, and r²SCAN+rVV10 relaxed it to zero stress. This record uses 2 of them.", "check_against_measurements": "This film and charge haven't been checked. In the method's main check, which it missed, singly charged ions' barriers in SiO₂ and As₂Se₃ were about a quarter too low. Six looser comparisons were from 56% too low to 31% too high, and four disputed or doubtful measurements were missed by factors of 2 to 9.", "known_errors": "Cells' barriers scatter by a median 21% of their mean. A missed chain leaves a barrier too high, and a missed site too low. Searched twice as hard from another seed, 11 barriers under 2.8 eV moved by a mean of 7% (37% at worst). Higher ones are usually too high: 11 moved by a mean of 12% (39% at worst), mostly downwards. The RPA, at r²SCAN's structures, differed from 113 full shells' barriers by a mean of 4%, and VASP's r²SCAN from 14 barriers by 1%. In cells four times as large, 9 barriers at charge +1 moved by a mean of 1.4%, and 3 other saddles weren't found again. Real films have rarer and deeper traps, and other defects, than a few small cells do.", "film_alone": {"atoms_in_a_cell": {"O": 68, "Te": 34}, "density_g_per_cm3": 5.61, "r²SCAN_permittivity_at_Γ_as_a_median_of_three_cells": {"static": 24.56, "optical": 4.49}, "gap_at_Γ_eV": {"r²SCAN": 3.12, "r²SCAN+rVV10": 3.09, "PBEsol": 2.74, "HSE06": 3.91, "DD-PBE0": 4.42}}, "definitions": "A cell's barrier is the highest top on the lowest chain of hops found that takes the guest from its lowest site to a site at least 10 Å away, and counts from the lowest site. The search, in r²SCAN, pulled the guest from the low sites in many directions, ran elastic bands between some of them, converged the saddles that mattered, and relaxed to both sides of each. The other methods were run only at the first site and r²SCAN's one or two highest tops, so they can miss their own highest. It's that atom's own barrier, with no field and no other defect. The charge is the whole cell's, and the barrier has no correction for its images. The film's strain energy is that of its atoms as they stand, with the guest taken away, over the untouched film. Its lasting change compares the last site with the first, each emptied and relaxed. Two of the film's atoms count as bonded up to 0.33 Å over their covalent radii's sum, unless both are Si, Ge, B or P and they share two or more N, O or C neighbours. A bond is listed as broken or made only if their distance also changes by over 0.5 Å, and a metal's contacts with metals, Si or Ge aren't listed.", "this_charge's_mean_energy_over_the_stablest_at_mid-gap_eV": {"r²SCAN": 0.0, "HSE06": 0.0}, "mean_barrier_eV": {"r²SCAN": 1.73, "r²SCAN+rVV10": 1.73, "PBEsol": 1.45, "HSE06": 1.71, "DD-PBE0": 1.69}, "methods_spread_percent_of_r²SCAN's": 16, "methods_agree_on_the_cells'_order": true, "rates": {"about": "log₁₀ of the rate a second of such a move, from each method's mean barrier, with an assumed prefactor of 10¹³ a second, no field, and the film and the charge unchanged. An error of 0.2 eV is 1.5 powers of ten at 400 °C.", "100 °C": {"r²SCAN": -10.4, "r²SCAN+rVV10": -10.4, "PBEsol": -6.6, "HSE06": -10.1, "DD-PBE0": -9.8, "r²SCAN's_slowest_and_fastest_cells": [-10.6, -10.2]}, "400 °C": {"r²SCAN": 0.0, "r²SCAN+rVV10": 0.0, "PBEsol": 2.1, "HSE06": 0.2, "DD-PBE0": 0.3, "r²SCAN's_slowest_and_fastest_cells": [-0.1, 0.1]}}, "by_cell": {"cell 1": {"search": "193 pulls and 4 bands met 103 sites and 19 converged saddles, in 6,881 force calls, of which the last 3,775 gained little or nothing.", "barrier_eV": {"r²SCAN": 1.72, "r²SCAN+rVV10": 1.72, "PBEsol": 1.58, "HSE06": 1.78, "DD-PBE0": 1.76}, "r²SCAN": {"lowest_site": {"film's_bonds_changed": {"broken": {"Te–O": 4}, "made": {"Te–O": 2}}, "neighbours_Å": "O 1.93, O 1.94, O 1.97, O 2.00", "guest's_Bader_charge_e": 1.35, "cell's_moment_μB": 0, "film's_strain_energy_eV": 2.0}, "highest_top": {"distance_from_the_lowest_site_Å": 10.9, "film's_bonds_changed_since_then": {"made": {"Te–O": 2}}, "neighbours_Å": "O 1.90, O 1.93, O 1.93, O 2.43, Te 2.78", "guest's_Bader_charge_e": 1.32, "cell's_moment_μB": 0, "film's_strain_energy_eV": 2.56}, "hops": [{"neighbours_at_the_top_Å": "O 1.97, O 1.98, O 1.99, O 2.17, Te 3.12", "neighbours_there_Å": "O 1.95, O 1.95, O 1.97, O 1.98", "guest_moves_Å": 3.5, "film's_largest_move_Å": 0.9, "lesser_sites_passed": 1}, {"neighbours_at_the_top_Å": "O 1.87, O 1.95, O 2.04, O 2.09", "neighbours_there_Å": "O 1.91, O 1.96, O 2.07, O 2.10, O 2.29", "guest_moves_Å": 3.4, "film's_largest_move_Å": 1.2, "lesser_sites_passed": 3}, {"neighbours_at_the_top_Å": "O 1.86, O 1.95, O 2.01", "neighbours_there_Å": "O 1.95, O 1.96, O 1.96, O 2.06", "guest_moves_Å": 2.1, "film's_largest_move_Å": 1.1, "lesser_sites_passed": 1}, {"neighbours_at_the_top_Å": "O 1.84, O 1.89, O 2.10", "neighbours_there_Å": "O 1.94, O 1.95, O 1.95, O 2.02", "guest_moves_Å": 1.7, "film's_largest_move_Å": 0.8}, {"neighbours_at_the_top_Å": "O 1.93, O 1.95, O 1.97, O 2.03", "neighbours_there_Å": "O 1.91, O 1.92, O 1.97, O 2.02", "guest_moves_Å": 0.9, "film's_largest_move_Å": 1.3}, {"neighbours_at_the_top_Å": "O 1.90, O 1.93, O 1.93, O 2.43, Te 2.78", "neighbours_there_Å": "O 1.96, O 1.96, O 2.07, O 2.14, O 2.36, Te 2.78", "guest_moves_Å": 2.3, "film's_largest_move_Å": 1.1}], "film's_bonds_changed_at_the_end": {"made": {"Te–O": 3}}, "lasting_change_in_the_film_eV": 0.0}}, "cell 2": {"search": "166 pulls and 5 bands met 93 sites and 20 converged saddles, in 7,103 force calls, of which the last 3,751 gained little or nothing.", "barrier_eV": {"r²SCAN": 1.75, "r²SCAN+rVV10": 1.74, "PBEsol": 1.33, "HSE06": 1.64, "DD-PBE0": 1.63}, "r²SCAN": {"lowest_site": {"film's_bonds_changed": {"broken": {"Te–O": 9}, "made": {"Te–O": 5}}, "neighbours_Å": "O 1.89, O 1.96, O 1.98, O 2.11", "guest's_Bader_charge_e": 1.37, "cell's_moment_μB": 0, "film's_strain_energy_eV": 2.19}, "highest_top": {"distance_from_the_lowest_site_Å": 9.0, "film's_bonds_changed_since_then": {"broken": {"Te–O": 2}, "made": {"Te–O": 2}}, "neighbours_Å": "O 1.88, O 1.88, O 2.12", "guest's_Bader_charge_e": 1.34, "cell's_moment_μB": 0, "film's_strain_energy_eV": 2.46}, "hops": [{"top_eV": 1.63, "neighbours_at_the_top_Å": "O 1.80, O 1.84, O 2.19, Te 3.08", "next_site_eV": 1.04, "neighbours_there_Å": "O 1.89, O 1.95, O 1.97, O 1.98", "guest_moves_Å": 3.1, "film's_largest_move_Å": 0.8}, {"top_eV": 1.7, "neighbours_at_the_top_Å": "O 1.88, O 1.89, O 2.16, O 2.43, Te 2.76", "next_site_eV": 1.06, "neighbours_there_Å": "O 1.94, O 1.98, O 2.02, O 2.05, O 2.19", "guest_moves_Å": 2.3, "film's_largest_move_Å": 1.5, "lesser_sites_passed": 2}, {"top_eV": 1.39, "neighbours_at_the_top_Å": "O 1.89, O 1.91, O 1.99, O 2.04", "next_site_eV": 0.59, "neighbours_there_Å": "O 1.96, O 2.06, O 2.11, O 2.15, O 2.17", "guest_moves_Å": 3.2, "film's_largest_move_Å": 1.6, "lesser_sites_passed": 1}, {"top_eV": 0.9, "top_is": "the highest point of a pull or a band, as no saddle converged", "neighbours_at_the_top_Å": "O 1.93, O 1.96, O 1.99, O 2.25", "next_site_eV": 0.58, "neighbours_there_Å": "O 1.96, O 1.96, O 2.04, O 2.04", "guest_moves_Å": 0.2, "film's_largest_move_Å": 0.4}, {"top_eV": 0.82, "neighbours_at_the_top_Å": "O 1.92, O 1.92, O 1.92", "next_site_eV": 0.47, "neighbours_there_Å": "O 1.93, O 1.95, O 1.98, O 2.03, O 2.39", "guest_moves_Å": 1.3, "film's_largest_move_Å": 0.8}, {"top_eV": 1.75, "neighbours_at_the_top_Å": "O 1.88, O 1.88, O 2.12", "next_site_eV": 0.84, "neighbours_there_Å": "O 1.95, O 1.95, O 1.98, O 2.03", "guest_moves_Å": 5.7, "film's_largest_move_Å": 1.2, "lesser_sites_passed": 4}], "film's_bonds_changed_at_the_end": {"made": {"Te–O": 1}}, "lasting_change_in_the_film_eV": 0.0}}}, "run_times": ["further relaxations at one charge, in r²SCAN at the searches' cutoff, in our DFT code, 2 runs (103 atoms): 73 to 89 s each on one H100.", "a stretch of the search for hops, in r²SCAN at the searches' cutoff, in our DFT code, 2 runs (103 atoms): 691 to 722 s each on one H100.", "single points in r²SCAN, with the search for lower states, in our DFT code, 8 runs (102 to 103 atoms): 185 to 468 s each on 8 vCPUs (AMD EPYC 9755).", "single points in r²SCAN, then r²SCAN+rVV10, then PBEsol, with the search for lower states, in our DFT code, 6 runs (103 atoms): 100 to 112 s each on 8 vCPUs (AMD EPYC 9755).", "single points in HSE06, then DD-PBE0, with the search for lower states, in our DFT code, 6 runs (103 atoms): 15 to 22 s each on one H100.", "relaxations of the film with the guest taken out, in r²SCAN at the searches' cutoff, in our DFT code, 2 runs (102 atoms): 344 to 376 s each on 4 vCPUs (AMD EPYC 9755)."]}